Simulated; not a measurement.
{"formula": "Zr2Ti3Ir", "space_group": "R-3m", "property": "optical response and colour of a metal", "method": {"name": "r²SCAN", "program": "dft", "known_error": "In our tests on 21 metals, its reflectance near 633 nm missed the measured one by 4 percentage points in the median, but by 19 to 28 in copper, TiN and AuAl₂, and in an earlier test by 38 in VN."}, "notes": ["The spectrum is that of independent particles, without local fields or spin–orbit coupling. The free electrons' damping isn't calculated, but taken as 0.1 eV. The transitions between bands are smeared by 0.1 eV, and their lifetimes, which would smooth peaks and dips, are left out.", "A reflectance is a flat surface's at normal incidence, and the colour is that of its mirror reflection in daylight. They and ε are means over polarisations. The film is free-standing and has that mean ε, and the sunlight is AM1.5G. The sphere is far smaller than the wavelength, and a value for a range is a mean over photon energy.", "The lowest plasmon is taken as the first energy at which ε₁ rises through zero with an ε₂ under 2, or under 5 if that zero is sharp. The strongest peak of energy loss can lie far higher. Over 8 eV ε₁ often grazes zero, so the plasmon can be many eV wide, and another zero could have counted. Its energy hasn't been tested against measurement."], "caution": "The crystal's structure or ground state is in some doubt; see the notes after the results.", "values": {"unscreened_plasma_energy_of_free_electrons_eV": 3.06, "least_unscreened_plasma_energy_over_polarisations_eV": 2.93, "polarisation_of_plasmon_and_onset": "along c", "lowest_plasmon_eV": 9.83, "interband_onset_eV": null, "reflectance_percent": {"450 nm": 53, "550 nm": 59, "633 nm": 58, "650 nm": 58}, "permittivity_at_633_nm": {"ε1": 1.9, "ε2": 28}, "interband_ε2": {"0.5 eV": 81, "0.75 eV": 60, "1 eV": 35, "1.25 eV": 30, "1.5 eV": 28, "2 eV": 28, "3 eV": 19, "5 eV": 11}, "colour_CIELAB": {"L*": 81, "a*": 0, "b*": 4, "C*": 4}, "sunlight_absorbed_by_an_opaque_piece_percent": 40, "daylight_through_a_10_nm_film_percent": 18, "width_of_hyperbolic_range_eV": 0.0, "absorption_of_a_small_sphere_in_water_um2_per_um3": {"400 to 700 nm": 12, "700 to 1350 nm": 4.6}, "mean_interband_ε2_from_800_to_2500_nm": 44}, "structure": {"cell": {"a": 5.592, "c": 12.179}, "sites": [["Zr", "6c", 0, 0, 0.3755], ["Ti", "9d", 0.5, 0, 0.5], ["Ir", "3a", 0, 0, 0]], "relaxed_in": "r²SCAN", "starting_structure": "a guess, made by putting other elements into another crystal's structure, and relaxing or resizing it with learned potentials"}, "ground_state": {"method": "r²SCAN", "program": "dft", "energy_above_hull_meV_per_atom": 0, "magnetic_order": "none"}, "notes_on_the_results": {"notes": ["The free electrons' plasma energy is 3.06 eV (2.9 across c and 3.3 along c). The plasmon is given for light polarised along c, where the crystal conducts best. That polarisation's ε₁ first rises through zero at 1.69 eV, but with an ε₂ of 27 that is too damped to count as a plasmon. The lowest zero that is sharp, or has little loss, is the plasmon at 9.83 eV.", "For light polarised along c, the ε₂ of the transitions between bands is already over 1 at 0.3 eV, the lowest energy that is looked at, so no onset is given. A clear window, in which it stays under 1 just above the plasmon, is looked for only where the plasmon lies under 5 eV.", "At 633 nm, by axis, ε is −0.66 + 27i across c and 7.0 + 30i along c. Depending on the polarisation, it reflects 59% across c and 57% along c, a contrast of 2 points.", "The absorption of a small sphere of it in water has no strong, clear peak between 0.5 and 5 eV, but rises to 46 μm² per μm³ by 5 eV. The sphere's plasmon needs ε₁ near −3.5 and a small ε₂.", "From 1.23 eV to 1.69 eV, ε₁ is negative for one polarisation and positive for another, and that is the widest of several such stretches. But to count as hyperbolic it has to be larger in size than ε₂ in both, and no such range is 0.05 eV wide. Within that stretch it comes nearest at 1.48 eV, where ε is 6.9 + 26i across c and −4.3 + 33i along c.", "The remaining notes are on the crystal's structure and ground state.", "Learned potentials relaxed some other structures of this formula and put them higher, and DFT didn't calculate them, so one may still be lower."]}, "run_times": {"this_property": ["r²SCAN single point with independent-particle optics (6 atoms, 676 k-points, 63 empty bands): 16 min on 4 vCPUs (AMD EPYC)."]}}